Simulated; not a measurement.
{"formula": "Fe2Pt8Ga", "space_group": "C2/m", "property": "relaxed structure and formation energy", "method": {"name": "r²SCAN", "program": "our DFT code", "known_error": "On magnetic metals in our tests, it missed measured formation enthalpies by 0.08 eV per atom and volumes by 2% on average. Its competing phases and elements may have used any of our builds. Put on one zero, their energies agreed within 0.13 meV per atom in nine of ten, but about one magnetic run in fifty ended in another state."}, "notes": ["A learned potential took the relaxation's first steps, and DFT finished it. No distortion of lower symmetry was looked for, except any that an order of spins or orbitals brings, so the crystal may be unstable against one.", "The values with spin–orbit coupling rest on a further run, with no atom moved and the spins started along c. All the others leave it out. In our tests on six compounds, our DFT code and VASP differed by 0.01 eV per atom on average in the coupling's effect on the formation energy.", "The hull is built from a list of measured and predicted phases of these elements, in the same method. Most of those were relaxed by a learned potential and then loosely by DFT, which in a few left the potential's cell as it was.", "In our tests the cohesive energies of 22 transition metals missed by 0.4 eV per atom on average, and a compound carries its elements' errors in proportion.", "The states at the Fermi level are averaged over about 0.1 eV.", "A label such as Pt1 counts that element's sites, in the structure's order.", "The formation energy is relative to ferromagnetic bcc Fe, fcc Pt and α-Ga.", "Our list of phases has no other structure of this formula, so none was compared.", "r²SCAN puts the magnetic metals Cr, Fe and Co too low in energy beside many of their compounds, so one that has been made can seem unstable, most of all where that element is among its competing phases. In our tests, the formation energies of CoSb, Co₂P, Zr₂Co, HfCo₂, FeGe, FeSi and Cr₃Si lay about 0.1 to 0.2 eV per atom above measured ones, but those of Pt's alloys with Cr or Fe (CrPt₃, FePt, FePt₃ and Fe₃Pt) lay about as far below.", "r²SCAN can give a metal moments that are too large, or that the real one lacks, and can choose the wrong order."], "structure": {"cell": {"a": 13.838, "b": 3.969, "c": 6.134, "beta": 105.09}, "sites": [["Fe", "4i", 0.2764, 0, 0.352], ["Pt", "4i", 0.0978, 0, 0.4596], ["Pt", "4i", 0.1787, 0, 0.923], ["Pt", "4i", 0.3524, 0, 0.7922], ["Pt", "4i", 0.455, 0, 0.2676], ["Ga", "2a", 0, 0, 0]], "relaxed_in": "r²SCAN", "before_relaxation": {"source": "a calculated one from the Alexandria database", "space_group": "C2/m", "cell": {"a": 14.01, "b": 3.966, "c": 6.182, "beta": 105.02}, "sites": [["Fe", "4i", 0.2753, 0, 0.355], ["Pt", "4i", 0.0976, 0, 0.4581], ["Pt", "4i", 0.1802, 0, 0.9189], ["Pt", "4i", 0.3543, 0, 0.7969], ["Pt", "4i", 0.4547, 0, 0.268], ["Ga", "2a", 0, 0, 0]]}}, "values": {"formation_energy_eV_per_atom": -0.303, "energy_above_hull_meV_per_atom": 70, "cohesive_energy_eV_per_atom": 5.54, "band_gap_eV": 0.0, "states_at_fermi_level_per_eV_per_atom": 0.65, "unenhanced_sommerfeld_coefficient_mJ_per_K2_per_mol_of_atoms": 1.52, "density_g_per_cm3": 17.78, "volume_Å3_per_atom": 14.79, "magnetic_order": "ferromagnetic", "kind_of_order_is_decided_in_this_method": true, "net_moment_μB_per_formula_unit": 8.66, "formation_energy_with_spin_orbit_eV_per_atom": -0.282, "band_gap_with_spin_orbit_eV": 0.0, "states_at_fermi_level_with_spin_orbit_per_eV_per_atom": 0.66, "dimensions_of_bonding": 3, "is_polar": false, "nearest_neighbours_Å": {"Fe–Pt": 2.63, "Pt–Ga": 2.64}, "neighbours": {"Fe": "10 Pt at 2.63 to 2.78 Å and 2 Fe at 2.91 Å [cuboctahedron]", "Pt1": "3 Fe (2 at 2.69 and 1 at 2.72 Å), 8 Pt at 2.71 to 2.88 Å and 1 Ga at 2.79 Å [cuboctahedron]", "Pt2": "3 Fe (1 at 2.63 and 2 at 2.78 Å), 1 Ga at 2.64 Å and 8 Pt at 2.72 to 2.78 Å [cuboctahedron]", "Pt3": "3 Fe (1 at 2.63 and 2 at 2.66 Å), 7 Pt at 2.71 to 2.89 Å and 2 Ga at 2.89 Å [cuboctahedron]", "Pt4": "1 Fe at 2.65 Å, 2 Ga at 2.75 Å and 9 Pt at 2.76 to 2.89 Å [cuboctahedron]", "Ga": "12 Pt at 2.64 to 2.89 Å [cuboctahedron]"}, "shortest_distances_of_other_pairs_Å": {"Fe–Ga": 3.87, "Ga–Ga": 3.97}, "lowest_mixture_of_other_formulas": [{"formula": "FePt3", "space_group": "Pm-3m", "share_of_atoms": 0.727, "formation_energy_eV_per_atom": -0.297, "structure_is_from": "the Materials Project"}, {"formula": "Pt2Ga", "space_group": "Pnma", "share_of_atoms": 0.273, "formation_energy_eV_per_atom": -0.576, "structure_is_by_analogy": true}], "energy_above_that_mixture_meV_per_atom": 70}, "run_times": {"relaxation_and_ground_state": ["The learned potential PET-OMat, first guess at the structure, which DFT may not use (11 atoms): 12 s on 4 vCPUs (AMD EPYC).", "Our DFT code, r²SCAN single point, 2 runs (11 atoms): 7 s (200 k-points, light settings) and 24 s (72 k-points, spin-polarised) on 4 vCPUs.", "Our DFT code, r²SCAN single point, 22 runs (spin-polarised): from 7 s (11 atoms, 240 k-points, light settings) to 2.0 min (44 atoms, 160 k-points) on 16 vCPUs, summing to 9.1 min.", "Our DFT code, r²SCAN relaxation, 5 runs (spin-polarised): from 16 s (11 atoms, 240 k-points, 5 steps) to 2.9 min (44 atoms, 60 k-points, 4 steps) on 16 vCPUs, summing to 5.0 min.", "Our DFT code, r²SCAN single point with band energies (11 atoms, 640 k-points, bands at 404 k-points, spin-polarised): 33 s on 16 vCPUs (AMD EPYC).", "Our DFT code, r²SCAN single point with density of states (11 atoms, 135 k-points, 1,080-point k-mesh for the density of states, spin-polarised): 12 s on 16 vCPUs (AMD EPYC).", "Our DFT code, r²SCAN+SOC single point with density of states (11 atoms, 135 k-points, 1,080-point k-mesh for the density of states): 53 s on 16 vCPUs (AMD EPYC).", "Together these used 4.2 vCPU-hours."]}}